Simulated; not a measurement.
{"formula": "Nb3Cr8Al", "space_group": "P3m1", "property": "relaxed structure and formation energy", "method": {"name": "r²SCAN", "program": "dft", "known_error": "On magnetic metals in our tests, it missed measured formation enthalpies by 0.08 eV per atom and volumes by 2% on average. Its competing phases and elements may have used any of our builds. Put on one zero, their energies agreed within 0.13 meV per atom in nine of ten, but about one magnetic run in fifty ended in another state."}, "notes": ["A learned potential took the relaxation's first steps, and DFT finished it. No distortion of lower symmetry was looked for, except any that an order of spins or orbitals brings, so the crystal may be unstable against one.", "The hull is built from a list of measured and predicted phases of these elements, in the same method. Most of those were relaxed by a learned potential and then loosely by DFT, which in a few left the potential's cell as it was.", "In our tests the cohesive energies of 22 transition metals missed by 0.4 eV per atom on average, and a compound carries its elements' errors in proportion.", "The states at the Fermi level are averaged over about 0.1 eV.", "A label such as Nb1 counts that element's sites, in the structure's order.", "The formation energy is relative to bcc Nb, antiferromagnetic bcc Cr and fcc Al.", "The relaxed crystal is itself among the listed phases, one from the Materials Project.", "r²SCAN puts the magnetic metals Cr, Fe and Co too low in energy beside many of their compounds, so one that has been made can seem unstable, most of all where that element is among its competing phases. In our tests, the formation energies of CoSb, Co₂P, Zr₂Co, HfCo₂, FeGe, FeSi and Cr₃Si lay about 0.1 to 0.2 eV per atom above measured ones, but those of Pt's alloys with Cr or Fe (CrPt₃, FePt, FePt₃ and Fe₃Pt) lay about as far below."], "caution": "Some of these results are doubtful; see the notes after them.", "values": {"formation_energy_eV_per_atom": 0.131, "energy_above_hull_meV_per_atom": 218, "cohesive_energy_eV_per_atom": 4.1, "band_gap_eV": 0.0, "states_at_fermi_level_per_eV_per_atom": 0.56, "unenhanced_sommerfeld_coefficient_mJ_per_K2_per_mol_of_atoms": 1.32, "density_g_per_cm3": 7.41, "volume_Å3_per_atom": 13.48, "magnetic_order": "ferromagnetic", "kind_of_order_is_decided_in_this_method": false, "net_moment_μB_per_formula_unit": 0.08, "dimensions_of_bonding": 3, "is_polar": true, "nearest_neighbours_Å": {"Cr–Cr": 2.37, "Nb–Cr": 2.79, "Cr–Al": 2.83}, "neighbours": {"Nb1": "12 Cr (3 at 2.79, 3 at 2.83 and 6 at 2.86 Å), 3 Al at 2.96 Å and 1 Nb at 3.05 Å", "Nb2": "12 Cr (6 at 2.84 and 6 at 2.86 Å) and 4 Nb (3 at 2.97 and 1 at 3.05 Å)", "Nb3": "12 Cr (3 at 2.84, 6 at 2.85 and 3 at 2.86 Å), 1 Al at 2.96 Å and 3 Nb at 2.97 Å", "Cr1": "6 Cr (3 at 2.45 and 3 at 2.47 Å) and 6 Nb at 2.84 Å [icosahedron]", "Cr2": "6 Cr (3 at 2.43 and 3 at 2.44 Å), 3 Nb at 2.83 Å and 3 Al at 2.85 Å [icosahedron]", "Cr3": "6 Cr at 2.37 to 2.48 Å, 1 Al at 2.83 Å and 5 Nb at 2.86 Å [icosahedron]", "Cr4": "6 Cr (2 at 2.40, 1 at 2.44 and 3 at 2.45 Å), 4 Nb (1 at 2.79, 1 at 2.84 and 2 at 2.85 Å) and 2 Al at 2.83 Å [icosahedron]", "Al": "12 Cr (9 at 2.83 and 3 at 2.85 Å) and 4 Nb at 2.96 Å"}, "lowest_mixture_of_other_formulas": [{"formula": "Cr", "share_of_atoms": 0.667}, {"formula": "Nb2Al", "space_group": "P4_2/mnm", "share_of_atoms": 0.25, "formation_energy_eV_per_atom": -0.349, "structure_is_from": "the Materials Project"}, {"formula": "Nb", "share_of_atoms": 0.083}], "energy_above_that_mixture_meV_per_atom": 218}, "structure": {"cell": {"a": 4.846, "c": 7.955}, "sites": [["Nb", "1a", 0, 0, 0], ["Nb", "1a", 0, 0, 0.3828], ["Nb", "1b", "1/3", "2/3", 0.507], ["Cr", "1c", "2/3", "1/3", 0.4439], ["Cr", "1c", "2/3", "1/3", 0.9449], ["Cr", "3d", 0.4961, 0.5039, 0.1911], ["Cr", "3d", 0.8352, 0.1648, 0.6952], ["Al", "1b", "1/3", "2/3", 0.8792]], "relaxed_in": "r²SCAN", "before_relaxation": {"source": "a calculated one from the Materials Project", "space_group": "P3m1", "cell": {"a": 4.873, "c": 8.004}, "sites": [["Nb", "1a", 0, 0, 0], ["Nb", "1a", 0, 0, 0.3825], ["Nb", "1b", "1/3", "2/3", 0.5068], ["Cr", "1c", "2/3", "1/3", 0.4441], ["Cr", "1c", "2/3", "1/3", 0.9438], ["Cr", "3d", 0.4962, 0.5038, 0.1911], ["Cr", "3d", 0.8354, 0.1646, 0.695], ["Al", "1b", "1/3", "2/3", 0.8795]]}}, "notes_on_the_results": {"notes": ["Another structure of this formula, one from the Materials Project in space group R3m, lies 23 meV per atom below the crystal. That structure has a formation energy of 0.107 eV per atom and 13.4 Å³ per atom, and is listed with 12 atoms in its primitive cell. On its own mesh of k-points, that structure's gap is zero in r²SCAN.", "The magnetic order is undecided, since the lowest states are too close to rank with confidence. DFT often gives a metal weak moments that the real one lacks, so this one's may not be real."]}, "run_times": {"relaxation_and_ground_state": ["The learned potential PET-OMat, first guess at the structure, which DFT may not use (12 atoms): 10 s on 4 vCPUs (AMD EPYC).", "r²SCAN single point, 16 runs (12 atoms): from 8 s (243 k-points, light settings) to 54 s (75 k-points, spin-polarised) on 4 vCPUs, summing to 7.2 min.", "r²SCAN single point, 11 runs (spin-polarised): from 13 s (12 atoms, 243 k-points, light settings) to 60 s (24 atoms, 144 k-points, light settings) on 16 vCPUs, summing to 5.8 min.", "r²SCAN relaxation, 3 runs (12 atoms, spin-polarised): from 45 s (288 k-points, 5 steps) to 1.8 min (243 k-points, 8 steps) on 16 vCPUs (Intel Xeon), summing to 3.8 min.", "r²SCAN single point (12 atoms, 240 k-points, spin-polarised, light settings): 1.9 min on 4 vCPUs (AMD EPYC).", "r²SCAN single point with band energies (12 atoms, 700 k-points, bands at 190 k-points, spin-polarised): 37 s on 16 vCPUs (AMD EPYC).", "Together these used 3.3 vCPU-hours."]}}